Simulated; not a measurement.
{"formula": "BaRh2Si9", "space_group": "C2/c", "property": "point defect", "of": {"defect": "Si vacancy", "site": ["Si", "4e", 0, 0.7504, 0.25]}, "method": {"name": "HSE06 supercell at one k-point, with the atoms held where r²SCAN left them after a search in PBEsol, and corrected for its size", "program": "VASP 6.6.1, with our DFT code for the band gap and the permittivities, and pydefect 0.10.1 for the correction"}, "notes": ["VASP then ran HSE06 on one of the defect's structures and on the perfect cell, with the atoms held. Those are the states that were stable in r²SCAN or might become so, and the hybrid hasn't tested any other charge. The valence-band top is the perfect cell's highest level, moved by r²SCAN's step from its k-point to the true top, and the gap of 0.3 eV is HSE06's by our DFT code.", "The remaining notes are on the crystal's structure and ground state.", "In an intermetallic compound, boride, carbide or silicide of a transition metal, the gap in r²SCAN can be too wide as well as too narrow."], "structure": {"cell": {"a": 6.235, "b": 21.366, "c": 6.249, "beta": 90.36}, "sites": [["Ba", "4e", 0, 0.1869, 0.25], ["Rh", "4e", 0, 0.569, 0.25], ["Rh", "4e", 0, 0.9318, 0.25], ["Si", "4e", 0, 0.7504, 0.25], ["Si", "8f", 0.0006, 0.3402, 0.5248], ["Si", "8f", 0.1264, 0.0435, 0.1113], ["Si", "8f", 0.128, 0.4555, 0.3889], ["Si", "8f", 0.2267, 0.159, 0.7528]], "relaxed_in": "r²SCAN", "starting_structure": "a calculated one from the Materials Project"}, "values": {"host_band_gap_eV": 0.34, "stable_charges": [0], "transition_levels": []}, "ground_state": {"method": "r²SCAN", "program": "our DFT code", "energy_above_hull_meV_per_atom": 11, "magnetic_order": "none"}, "notes_on_the_results": {"notes": ["Charges from +2 to −2 were calculated, in a supercell of 96 atoms whose images lie 12.5 Å apart. There, at one mean-value k-point, away from Γ, VASP relaxed 15 defect structures with PBEsol, and then, with r²SCAN, the best at each charge that the defect held. A relaxation stops, often at its first step in the second functional, once it is predicted to gain under 4 meV more in the first or 8 meV in the second, and that gain is counted. One that runs out of steps may have up to 50 meV left. The size correction (after Kumagai and Oba) uses a static permittivity of 30 to 45 by axis, from our DFT code's perturbation theory with r²SCAN. That functional gives this crystal a direct gap of only 0.30 eV, so the permittivity is a rough one, from a coarse k-mesh that avoids the points of high symmetry. Of three sites it is on the one that is lowest at a charge of 0, by 1.03 and 1.25 eV in PBEsol. Its other charges were started only there, and on another site its levels may differ. Of the five sites that Si has, only three were calculated.", "The defect is neutral at every Fermi level, with no level found in the gap. No positive state was found to be stable in the gap. No negative state was found to be stable in the gap.", "Counting from the valence-band top, the study from r²SCAN's energies, in the same gap, has no level in the gap.", "At a charge of 0, its 4 nearest Si (at first 2.39 Å away) move about 0.05 Å inwards."], "on_the_method": {"known_error": "This sort of defect wasn't checked systematically, but donors' levels deeper than 0.1 eV were 0.3 eV from measured ones on average, and anion vacancies' 0.5 eV."}}, "run_times": {"this_property": ["Our DFT code, r²SCAN single point (24 atoms, 24 k-points): 6 s on 4 vCPUs (AMD EPYC 9R45).", "Our DFT code, HSE06 single point with band energies, 3 runs (24 atoms, 36 k-points): from 2.4 min (bands at 5 k-points) to 3.9 min (bands at 10 k-points) on 32 vCPUs, summing to 8.8 min.", "Our DFT code, r²SCAN single point with band energies (24 atoms, 48 k-points, bands at 4 k-points): 24 s on 4 vCPUs (Intel Xeon Platinum 8375C).", "Our DFT code, r²SCAN DFPT permittivity and Born charges with their ground state (24 atoms, 36 k-points): 35 min on 4 vCPUs (Intel Xeon).", "Our DFT code, r²SCAN DFPT Γ-point phonons with their ground state (24 atoms, 36 k-points): 3.8 min on one H100 GPU.", "pydefect, finite-size charge corrections, 10 runs: 2 to 4 s each on 4 vCPUs, summing to 28 s.", "Its runs, timed or not, include those on the perfect crystal, and the semilocal search for the defect's structures."]}}